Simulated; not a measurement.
{"material": "amorphous Si₇₉Ge₂₁ oxide", "family": "silicate glasses and oxynitrides", "design": {"base": "Si", "second": "Ge", "second_percent": 21, "third": null, "third_percent": 0, "fourth": null, "fourth_percent": 0, "nitrogen": 0}, "nominal_atomic_percent": {"Ge": 7.0, "O": 66.67, "Si": 26.33}, "method": "One cell of this glass, which learned potentials quenched from the melt and DFT then relaxed. One cell's values scatter about the glass's. Springs kept the hot anions from pairing. So fast a quench leaves more disorder than a real glass has, and the composition may really crystallise or unmix. VASP then calculated the cells in r²SCAN+rVV10 at one k-point, without spin. A cell counts as relaxed if no force is over 0.15 eV/Å. A learned potential proposes how the ions follow a strain or a field, and directions in which it slides are pinned. That can leave one cell's modulus a fifth too high. The moduli are Voigt's averages, an upper bound. Neighbours are counted within 1.32 times the cation's usual distance to its three nearest anions, and their means are over the cations. The mean bond length averages each kind of bond's median. The formation energy is from the elements' crystals and molecules, whose runs had their own cutoff and k-meshes, with no correction. The electrons' responses are plain r²SCAN's. The spectrum is of independent electrons on a finer mesh, with the empty bands raised by HSE06's shift. Tauc's line is fitted where α is 30,000 to 100,000 per cm, and no gap is given where it ends well below the cells' lowest transitions. The index is at 633 nm, from ε∞ in a finite field, with that spectrum's dispersion.", "check_against_measurements": {"summary": "Against measurements on dense films and bulk glasses of oxides and oxynitrides, this method's mean error, and its root-mean-square error in a change, were: density 1% low and 5% (45 cases); Young's modulus 18% low and 21% (29 cases); index 1% high and 3% (34 cases); dielectric constant κ 3% low and 37% (76 cases); Tauc gap 13% low and 23% (31 cases, and 1 with no value). Over amorphous materials of all sorts, they were 1% high and 2% for 50 bond lengths, and 1% high and 13% for 53 coordination numbers. No formation energy or thermal conductivity was compared.", "properties": {"density": {"bar": "met", "least_change_taken_as_resolved": "12%"}, "Young's modulus": {"bar": "missed, with an error in a change of 21% (23% among films), against a bar of 11% and 64% for predicting no change", "least_change_taken_as_resolved": "26%"}, "refractive index": {"bar": "missed, with an error in a change of 4.1% among films, against a bar of 3.5% and 19% for predicting no change", "least_change_taken_as_resolved": "7%"}, "dielectric constant κ": {"bar": "missed, with an error in a change of 37% (45% among films), against a bar of 15% and 90% for predicting no change", "least_change_taken_as_resolved": "45%"}, "Tauc gap": {"bar": "missed, with an error in a change of 23%, against a bar of 9% and 39% for predicting no change", "least_change_taken_as_resolved": "26%"}, "mean bond length": {"bar": "missed, with an error in a change of 2.7% among films, against a bar of 2% and 22% for predicting no change", "least_change_taken_as_resolved": "4%"}, "mean coordination number": {"bar": "missed, with an error in a change of 13% (15% among films), against a bar of 10% and 69% for predicting no change", "least_change_taken_as_resolved": "17%"}}}, "atoms_in_the_cell": {"Ge": 7, "O": 66, "Si": 26}, "density_g_per_cm3": 2.55, "youngs_modulus_gpa": 61.973, "mean_coordination": 4.0, "mean_bond_length_angstrom": 1.645, "formation_energy_ev_per_atom": -2.711, "static_dielectric_constant": 4.094, "refractive_index": 1.496, "tauc_gap_ev": 6.685, "bulk_modulus_gpa": 35.07, "shear_modulus_gpa": 25.704, "electronic_dielectric_constant": 2.213, "hse06_gap_between_levels_at_gamma_ev": 6.481, "failures": [], "structure_from_the_learned_potential": {"cubic_cell_side_angstrom": 11.51, "positions_angstrom": {"Ge": [[3.118, 9.041, 6.974], [10.386, 5.825, 8.619], [10.375, 9.657, 5.792], [9.445, 2.215, 3.236], [4.915, 5.437, 7.438], [10.239, 6.953, 11.353], [1.542, 9.82, 9.347]], "O": [[0.49, 9.703, 1.384], [6.236, 5.05, 3.934], [0.338, 6.596, 0.365], [3.668, 9.413, 5.382], [5.327, 6.434, 6.047], [8.864, 9.783, 4.947], [10.826, 0.03, 0.154], [4.382, 9.577, 2.882], [8.442, 2.927, 8.536], [9.771, 8.498, 0.478], [10.204, 7.232, 9.63], [2.716, 6.014, 10.902], [2.123, 5.649, 1.981], [4.005, 6.277, 8.674], [1.813, 10.718, 10.816], [11.357, 10.151, 9.022], [8.8, 1.747, 11.028], [5.406, 1.709, 7.371], [0.478, 1.065, 8.147], [0.168, 9.52, 4.64], [4.737, 11.156, 9.2], [7.589, 4.503, 10.337], [1.97, 7.729, 6.823], [10.945, 7.883, 2.758], [2.123, 8.161, 9.537], [10.669, 2.807, 4.315], [6.138, 8.758, 1.157], [2.265, 10.862, 3.695], [1.539, 0.626, 1.493], [1.525, 1.795, 3.905], [1.469, 3.29, 8.886], [6.989, 10.072, 3.229], [3.82, 1.162, 2.709], [6.346, 4.665, 8.049], [10.731, 8.283, 6.833], [5.985, 2.664, 2.863], [1.245, 4.093, 0.005], [8.799, 5.447, 8.033], [6.792, 6.781, 11.168], [6.393, 9.083, 9.916], [4.418, 2.292, 5.015], [6.88, 4.733, 1.382], [4.008, 4.051, 6.901], [0.401, 6.888, 4.937], [3.718, 5.985, 4.055], [6.891, 1.124, 9.458], [2.289, 10.322, 7.83], [0.113, 5.932, 7.413], [10.487, 11.124, 6.665], [9.467, 0.516, 8.854], [6.505, 10.675, 7.703], [3.631, 3.712, 2.867], [10.223, 2.108, 1.68], [4.39, 7.895, 10.85], [9.545, 10.174, 2.426], [9.122, 5.793, 0.509], [11.316, 2.231, 10.678], [0.777, 2.948, 6.274], [1.466, 4.372, 4.192], [8.359, 3.568, 3.257], [10.859, 4.597, 9.752], [5.867, 7.611, 3.65], [8.642, 0.714, 3.717], [4.569, 8.745, 7.932], [2.856, 1.751, 7.174], [2.109, 8.291, 3.469]], "Si": [[7.771, 4.396, 8.734], [0.728, 2.99, 4.652], [3.107, 9.516, 3.858], [2.708, 4.948, 3.31], [0.814, 11.046, 0.546], [0.519, 3.564, 10.175], [0.558, 8.114, 3.891], [10.262, 1.547, 0.174], [7.583, 5.454, 0.123], [6.872, 4.023, 2.843], [5.946, 8.146, 11.184], [10.537, 9.103, 1.756], [4.483, 2.453, 3.4], [5.859, 0.546, 8.379], [10.828, 11.463, 8.205], [3.333, 7.11, 9.914], [1.598, 5.601, 0.464], [4.191, 2.466, 6.605], [8.49, 10.594, 3.578], [0.454, 7.232, 6.517], [8.425, 1.588, 9.458], [5.877, 8.982, 2.747], [5.285, 6.281, 4.41], [1.389, 2.273, 7.608], [5.546, 9.78, 8.715], [2.269, 0.751, 2.93]]}}, "structure_relaxed_by_dft": {"cubic_cell_side_angstrom": 11.432, "positions_angstrom": {"Ge": [[3.128, 8.928, 6.883], [10.316, 5.777, 8.532], [10.32, 9.558, 5.768], [9.363, 2.214, 3.261], [4.879, 5.406, 7.4], [10.157, 6.94, 11.243], [1.545, 9.728, 9.268]], "O": [[0.478, 9.62, 1.363], [6.175, 5.02, 3.927], [0.356, 6.636, 0.303], [3.668, 9.298, 5.285], [5.315, 6.433, 6.037], [8.793, 9.685, 4.946], [10.723, 11.427, 0.113], [4.338, 9.504, 2.775], [8.408, 2.876, 8.448], [9.651, 8.48, 0.444], [10.108, 7.203, 9.517], [2.789, 6.016, 10.972], [1.984, 5.656, 2.073], [3.988, 6.202, 8.673], [1.822, 10.648, 10.727], [11.268, 10.01, 8.975], [8.72, 1.744, 10.972], [5.393, 1.734, 7.288], [0.512, 1.006, 8.198], [0.175, 9.431, 4.596], [4.695, 11.058, 9.072], [7.562, 4.443, 10.253], [2.014, 7.586, 6.749], [10.808, 7.816, 2.718], [2.103, 8.066, 9.473], [10.568, 2.852, 4.327], [6.181, 8.707, 1.13], [2.24, 10.788, 3.667], [1.472, 0.64, 1.477], [1.472, 1.78, 3.905], [1.48, 3.269, 8.877], [6.918, 10.043, 3.233], [3.752, 1.181, 2.646], [6.293, 4.588, 7.98], [10.691, 8.168, 6.786], [5.933, 2.656, 2.801], [1.235, 4.114, 0.048], [8.734, 5.401, 7.931], [6.764, 6.739, 11.01], [6.429, 9.054, 9.8], [4.364, 2.285, 4.95], [6.8, 4.749, 1.362], [3.949, 4.05, 6.824], [0.411, 6.796, 4.86], [3.681, 5.993, 4.074], [6.822, 1.11, 9.399], [2.273, 10.203, 7.73], [0.145, 5.819, 7.344], [10.472, 11.037, 6.624], [9.387, 0.468, 8.81], [6.488, 10.624, 7.582], [3.589, 3.742, 2.831], [10.148, 2.032, 1.72], [4.397, 7.94, 10.747], [9.471, 10.147, 2.432], [9.07, 5.766, 0.508], [11.241, 2.227, 10.662], [0.717, 2.872, 6.307], [1.49, 4.337, 4.294], [8.299, 3.58, 3.214], [10.77, 4.579, 9.71], [5.843, 7.581, 3.623], [8.564, 0.73, 3.788], [4.589, 8.643, 7.833], [2.848, 1.725, 7.145], [2.076, 8.221, 3.368]], "Si": [[7.729, 4.34, 8.647], [0.703, 2.968, 4.692], [3.078, 9.434, 3.772], [2.662, 4.95, 3.352], [0.797, 10.961, 0.52], [0.515, 3.558, 10.151], [0.536, 8.031, 3.821], [10.175, 1.517, 0.198], [7.538, 5.421, 0.096], [6.809, 4.022, 2.811], [5.966, 8.13, 11.069], [10.426, 9.06, 1.731], [4.428, 2.461, 3.338], [5.819, 0.552, 8.282], [10.76, 11.346, 8.183], [3.335, 7.069, 9.898], [1.582, 5.618, 0.518], [4.153, 2.464, 6.538], [8.42, 10.538, 3.601], [0.488, 7.117, 6.446], [8.36, 1.558, 9.401], [5.849, 8.941, 2.704], [5.255, 6.272, 4.403], [1.387, 2.227, 7.623], [5.551, 9.705, 8.595], [2.212, 0.757, 2.908]]}}, "run_times": ["melt and quench on the learned potential PET-MAD-S 1.6 (with VASP's single points, to correct its pressure), 6 runs (99 to 102 atoms): 5,044 to 9,309 s each on 4 vCPUs (AMD EPYC, Intel Xeon).", "r²SCAN+rVV10 relaxation in VASP, 6 runs (99 to 102 atoms): 549 to 30,292 s each on 16 vCPUs (AMD EPYC, Intel Xeon).", "r²SCAN response to a field in VASP, 3 runs (99 to 102 atoms): 1,469 to 1,930 s each on 16 vCPUs (AMD EPYC).", "r²SCAN response to a field in VASP (again, by damped steps, as the Born charges had missed their sum rule) (99 atoms): 2,339 s on 16 vCPUs (AMD EPYC).", "r²SCAN+rVV10 force constants in VASP, 3 runs (99 to 102 atoms): 1,141 to 1,911 s each on 16 vCPUs (AMD EPYC).", "r²SCAN+rVV10 elastic constants in VASP, 5 runs (99 to 102 atoms): 1,297 to 2,685 s each on 16 vCPUs (AMD EPYC, Intel Xeon).", "HSE06 levels in VASP, 3 runs (99 to 102 atoms): 192 to 245 s each on 16 vCPUs (AMD EPYC).", "r²SCAN optical spectrum in VASP, 3 runs (99 to 102 atoms): 673 to 955 s each on 16 vCPUs (AMD EPYC)."]}